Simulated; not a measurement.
{"formula": "SiC", "space_group": "P3m1", "property": "infrared spectrum", "method": {"name": "r²SCAN, from the harmonic vibrations at Γ and the Born charges", "program": "our DFT code", "known_error": "In our tests of r²SCAN on 200 measured infrared and Raman lines of 41 crystals, half of the frequencies were within 1.6% and nine in ten within 7%, soft ones worst, but no intensity was compared with a measurement."}, "notes": ["By symmetry, the optical modes are 9A1 + 9E, seen in both Raman and infrared spectra.", "The lines are at their harmonic, transverse frequencies. Stability away from Γ wasn't calculated. Only some are described one by one, mostly the strongest. Intensities are areas, averaged over directions and for a mole of the formula as it's written. A relative one has the largest as 100. Brackets give the direction of the field that is absorbed. Only the main shares of the kinetic energy are given. A line with no motion named may still stretch bonds.", "The remaining notes are on the crystal's structure and ground state.", "The gap in r²SCAN is typically 20 to 30% too narrow, by our tests."], "caution": "The crystal's structure or ground state is in some doubt; see the notes after the results.", "values": {"infrared_active_lines": 18, "strongest_line_cm-1": 800, "its_intensity_km_per_mol": 1668, "total_intensity_km_per_mol": 2590, "highest_polar_longitudinal_frequency_cm-1": 979, "lines": [{"frequency_cm-1": 172, "symmetry": "E (⊥ c)", "relative_intensity": 0, "raman_active": true, "kinetic_energy": "Si 72%, C 28%"}, {"frequency_cm-1": 788, "symmetry": "A1 (∥ c)", "relative_intensity": 54, "raman_active": true, "kinetic_energy": "C 70%, Si 30%", "motion": "stretches Si–C"}, {"frequency_cm-1": 800, "symmetry": "E (⊥ c)", "relative_intensity": 100, "raman_active": true, "kinetic_energy": "C 70%, Si 30%", "motion": "stretches Si–C"}, {"frequency_cm-1": 944, "symmetry": "A1 (∥ c)", "relative_intensity": 0, "raman_active": true, "kinetic_energy": "C 73%, Si 27%", "motion": "stretches Si–C"}], "all_absorbing_lines_cm-1": [172, 173, 259, 263, 336, 337, 570, 578, 766, 775, 788, 788, 789, 800, 865, 868, 942, 944], "their_relative_intensities": [0, 0, 0, 0, 0, 0, 0, 0, 0, 0, 0, 54, 1, 100, 0, 0, 0, 0]}, "measured": ["Measured on SiC (3C, F-43m): zone-centre LO phonon 972.7 cm⁻¹ (Raman scattering).", "Measured on SiC (β, F-43m): zone-centre LO phonon 971.9 cm⁻¹ (300 K).", "Measured on SiC (phase not stated): zone-centre LO phonon 29.15 THz."], "structure": {"cell": {"a": 3.078, "c": 12.593}, "sites": [["Si", "1a", 0, 0, 0], ["Si", "1a", 0, 0, 0.4005], ["Si", "1b", "1/3", "2/3", 0.2001], ["Si", "1b", "1/3", "2/3", 0.6005], ["Si", "1c", "2/3", "1/3", 0.8003], ["C", "1a", 0, 0, 0.15], ["C", "1a", 0, 0, 0.5509], ["C", "1b", "1/3", "2/3", 0.3505], ["C", "1b", "1/3", "2/3", 0.7505], ["C", "1c", "2/3", "1/3", 0.9503]], "relaxed_in": "r²SCAN", "starting_structure": "a calculated one from the Materials Project"}, "ground_state": {"method": "r²SCAN", "program": "our DFT code", "energy_above_hull_meV_per_atom": 0, "magnetic_order": "none"}, "notes_on_the_results": {"notes": ["The Born charges, as means over directions and each element's atoms, are 2.73 for Si and −2.73 for C.", "The remaining notes are on the crystal's structure and ground state.", "Another structure of this formula is level with the crystal within the error of its estimate. The estimate rests on a stored DFT result in VASP's r²SCAN, shifted by a fit to the scale of our DFT code's r²SCAN. Only the shift depends on a structure that a learned potential relaxed."]}, "run_times": {"this_property": ["Our DFT code, r²SCAN DFPT Γ-point phonons, permittivity and Born charges with their ground state (10 atoms, 144 k-points, 896-point k-mesh for the field's response in a reduced basis): 66 s on 16 vCPUs (AMD EPYC)."]}}